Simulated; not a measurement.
{"formula": "YSc5N6", "space_group": "C2/m", "property": "Raman spectrum", "method": {"name": "harmonic modes at Γ, from force constants, Born charges and Raman tensors by perturbation theory in r²SCAN, with Placzek's formula for a powder's areas at 532 nm and 300 K, off resonance", "program": "The DFT code, with our own scripts for the modes, their symmetries and their areas", "known_error": "In our tests on 40 insulators, half of 110 measured Raman lines were met within 1.4%, and nine in ten within 7%; the line of largest area was the one that is measured strongest in 8 of 10 crystals (whose spectra we took from memory), and no efficiency was set against a measured one."}, "notes": ["Strongest means of largest area. Widths aren't calculated, and a narrow line may stand taller.", "Only a few kinds of bond are examined in naming a mode's motion, so it may also stretch others."], "caution": "Some of these results are doubtful; see the notes after them.", "values": {"lines_allowed_by_symmetry": 15, "strongest_line_cm-1": 263, "strongest_line_percent_of_area": 33, "strongest_line_efficiency_1e-9_per_cm_per_sr": 230, "total_efficiency_1e-9_per_cm_per_sr": 710, "lines": [{"frequency_cm-1": 204, "symmetry": "Bg", "area_percent_of_strongest": 1, "kinetic_energy_and_motion": "Sc 97%"}, {"frequency_cm-1": 240, "symmetry": "Bg", "area_percent_of_strongest": "<1", "kinetic_energy_and_motion": "Sc 97%"}, {"frequency_cm-1": 263, "symmetry": "Ag", "area_percent_of_strongest": 100, "kinetic_energy_and_motion": "Sc 94%"}, {"frequency_cm-1": 276, "symmetry": "Bg", "area_percent_of_strongest": 4, "kinetic_energy_and_motion": "Sc 93%"}, {"frequency_cm-1": 349, "symmetry": "Bg", "area_percent_of_strongest": 8, "kinetic_energy_and_motion": "Sc 86%"}, {"frequency_cm-1": 359, "symmetry": "Ag", "area_percent_of_strongest": 14, "kinetic_energy_and_motion": "Sc 97%"}, {"frequency_cm-1": 398, "symmetry": "Bg", "area_percent_of_strongest": 11, "kinetic_energy_and_motion": "N 97%; stretches Sc–N"}, {"frequency_cm-1": 406, "symmetry": "Ag", "area_percent_of_strongest": 14, "kinetic_energy_and_motion": "N 96%; stretches Sc–N"}, {"frequency_cm-1": 447, "symmetry": "Bg", "area_percent_of_strongest": 8, "kinetic_energy_and_motion": "N 85%, Sc 15%"}, {"frequency_cm-1": 461, "symmetry": "Ag", "area_percent_of_strongest": 24, "kinetic_energy_and_motion": "N 96%"}, {"frequency_cm-1": 475, "symmetry": "Bg", "area_percent_of_strongest": 10, "kinetic_energy_and_motion": "N 94%"}, {"frequency_cm-1": 501, "symmetry": "Bg", "area_percent_of_strongest": 19, "kinetic_energy_and_motion": "N 99%; stretches Y–N and Sc–N"}, {"frequency_cm-1": 551, "symmetry": "Ag", "area_percent_of_strongest": 61, "kinetic_energy_and_motion": "N 99%; stretches Sc–N"}, {"frequency_cm-1": 569, "symmetry": "Ag", "area_percent_of_strongest": 14, "kinetic_energy_and_motion": "N 100%"}, {"frequency_cm-1": 643, "symmetry": "Ag", "area_percent_of_strongest": 17, "kinetic_energy_and_motion": "N 100%"}], "optical_modes_by_where_symmetry_allows_them": {"Raman": "7Ag + 8Bg", "infrared": "7Au + 11Bu"}, "mean_electronic_permittivity": 10.17}, "structure": {"cell": {"a": 5.6, "b": 9.701, "c": 5.595, "beta": 109.46}, "sites": [["Y", "2a", 0, 0, 0], ["Sc", "2d", 0, 0.5, 0.5], ["Sc", "4g", 0, 0.3337, 0], ["Sc", "4h", 0, 0.1689, 0.5], ["N", "4i", 0.2582, 0, 0.7446], ["N", "8j", 0.2434, 0.3284, 0.7453]], "relaxed_in": "r²SCAN", "starting_structure": "a calculated one from the Alexandria database"}, "ground_state": {"method": "r²SCAN", "program": "dft", "energy_above_hull_meV_per_atom": 39, "magnetic_order": "none"}, "notes_on_the_results": {"notes": ["In the vibration at 263 cm⁻¹, with the largest move of an atom taken as 0.1 Å, the first-order changes of length include −0.11 to +0.11 Å for Sc–N (2.21 to 2.31 Å long, and changing most at 2.28).", "For the three strongest lines, the sites with at least 15% of the kinetic energy are: Sc2 (47%) and Sc3 (47%) in the Ag line at 263 cm⁻¹; N2 (50%) and N1 (49%) in the Ag line at 551 cm⁻¹; N2 (50%) and N1 (46%) in the Ag line at 461 cm⁻¹. An element's sites are numbered in the structure's order.", "With a least direct gap of only 1.16 eV in r²SCAN, the Raman strengths are rough, and in our test a gap of 1.2 eV gave ZnO the wrong strongest line. They grow fast as a gap narrows, so any error in the gap shows in them, and a laser of 2.33 eV that is near the real gap, or above it, gives other strengths, by resonance.", "A separate calculation of its harmonic spectrum, by frozen waves, found no imaginary mode at its own wavevectors.", "The remaining notes are on the crystal's structure and ground state.", "In r²SCAN, a gap as narrow as this crystal's is often half the real one, or less."]}, "run_times": {"this_property": ["r²SCAN DFPT Γ-point phonons, permittivity and Born charges with their ground state (12 atoms, 180 k-points, 8×8×8 k-mesh for the density and further k-points of its own for the field's response): 1.9 min on 16 vCPUs (AMD EPYC).", "r²SCAN DFPT Raman tensors and χ⁽²⁾ with their ground state (12 atoms, 4×4×4 k-mesh, 10×10×10 k-mesh for the density and further k-points of its own for the field's response): 7.7 min on 16 vCPUs (AMD EPYC).", "Together these used 2.6 vCPU-hours."]}}